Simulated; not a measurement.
{"formula": "BaCaRhGa", "space_group": "R3m", "property": "relaxed structure and formation energy", "method": {"name": "r²SCAN+rVV10", "program": "dft", "known_error": "On layered crystals in our tests, it missed measured formation enthalpies by 0.08 eV per atom and volumes by 1.9% on average. Its competing phases and elements may have used any of our builds. Put on one zero, their energies agreed within 0.13 meV per atom in nine of ten, but about one magnetic run in fifty ended in another state."}, "notes": ["A learned potential took the relaxation's first steps, and DFT finished it. No distortion of lower symmetry was looked for, except any that an order of spins or orbitals brings, so the crystal may be unstable against one.", "The hull is built from a list of measured and predicted phases of these elements, in the same method. Most of those were relaxed by a learned potential and then loosely by DFT, which in a few left the potential's cell as it was.", "In our tests the cohesive energies of 22 transition metals missed by 0.4 eV per atom on average, and a compound carries its elements' errors in proportion.", "The states at the Fermi level are averaged over about 0.1 eV.", "The formation energy is relative to bcc Ba, fcc Ca, fcc Rh and α-Ga.", "Our list of phases has no other structure of this formula, so none was compared."], "values": {"formation_energy_eV_per_atom": -0.477, "energy_above_hull_meV_per_atom": 81, "cohesive_energy_eV_per_atom": 3.8, "band_gap_eV": 0.0, "states_at_fermi_level_per_eV_per_atom": 0.68, "unenhanced_sommerfeld_coefficient_mJ_per_K2_per_mol_of_atoms": 1.61, "density_g_per_cm3": 4.54, "volume_Å3_per_atom": 32.0, "magnetic_order": "none", "dimensions_of_bonding": 2, "is_polar": true, "nearest_neighbours_Å": {"Rh–Ga": 2.48, "Ca–Ga": 3.07, "Ba–Rh": 3.34}, "neighbours": {"Ba": "3 Rh at 3.34 Å, 3 Ga at 3.37 Å, 1 Ca at 4.10 Å and 6 Ba at 4.30 Å", "Ca": "3 Ga at 3.07 Å and 3 Rh at 3.11 Å", "Rh": "3 Ga at 2.48 Å, 3 Ca at 3.11 Å and 3 Ba at 3.34 Å", "Ga": "3 Rh at 2.48 Å, 3 Ca at 3.07 Å and 3 Ba at 3.37 Å"}, "lowest_mixture_of_other_formulas": [{"formula": "CaRhGa", "space_group": "P4/nmm", "share_of_atoms": 0.75, "formation_energy_eV_per_atom": -0.744, "structure_is_from": "Alexandria"}, {"formula": "Ba", "share_of_atoms": 0.25}], "energy_above_that_mixture_meV_per_atom": 81}, "structure": {"cell": {"a": 4.295, "c": 24.034}, "sites": [["Ba", "3a", 0, 0, 0], ["Ca", "3a", 0, 0, 0.1707], ["Rh", "3a", 0, 0, 0.4262], ["Ga", "3a", 0, 0, 0.7618]], "relaxed_in": "r²SCAN+rVV10", "before_relaxation": {"source": "a calculated one from the Alexandria database", "space_group": "R3m", "cell": {"a": 4.367, "c": 23.7}, "sites": [["Ba", "3a", 0, 0, 0], ["Ca", "3a", 0, 0, 0.1723], ["Rh", "3a", 0, 0, 0.4288], ["Ga", "3a", 0, 0, 0.7632]]}}, "notes_on_the_results": {"notes": ["The strongest bonds, judged by their lengths, form layers, and the shortest contact between those is Ba–Ca at 4.63 Å.", "Weak moments appear on a coarse mesh of k-points, but not on the finest."]}, "run_times": {"relaxation_and_ground_state": ["The learned potential PET-MAD, first guess at the structure, which DFT may not use (4 atoms): 15 s on 4 vCPUs (AMD EPYC).", "r²SCAN+rVV10 single point, 4 runs (4 atoms): from 6 s (256 k-points, light settings) to 15 s (256 k-points, spin-polarised, light settings) on 4 vCPUs (AMD EPYC), summing to 42 s.", "r²SCAN+rVV10 relaxation, 3 runs (4 atoms, spin-polarised): from 25 s (338 k-points, 7 steps) to 65 s (2,048 k-points, 4 steps) on 16 vCPUs (AMD EPYC), summing to 2.0 min.", "r²SCAN+rVV10 single point with band energies (4 atoms, 392 k-points, bands at 180 k-points): 25 s on 4 vCPUs (AMD EPYC).", "Together these used 38 vCPU-minutes."]}}